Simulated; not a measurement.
{"formula": "Cs2La2PaS6", "space_group": "C2/m", "property": "relaxed structure and formation energy", "method": {"name": "r²SCAN+rVV10", "program": "our DFT code", "known_error": "On compounds of Pa to Cm in our tests, with or without rVV10, it missed over 50 measured formation enthalpies by 0.07 to 0.08 eV per atom and 147 volumes by 2.2% on average. Its competing phases and elements may have used any of our builds. Put on one zero, their energies agreed within 0.13 meV per atom in nine of ten, but about one magnetic run in fifty ended in another state."}, "notes": ["A learned potential took the relaxation's first steps, and DFT finished it. No distortion of lower symmetry was looked for, except any that an order of spins or orbitals brings, so the crystal may be unstable against one.", "The values with spin–orbit coupling rest on a further run, with no atom moved and the spins started along c. All the others leave it out. With Pa to Cm we haven't tested the coupling's effect on the formation energy against measurement, and it can differ much between functionals and between programs.", "The hull is built from a list of measured and predicted phases of these elements, in the same method. Most of those were relaxed by a learned potential and then loosely by DFT, which in a few left the potential's cell as it was.", "In our tests the cohesive energies of Th to Cm missed by up to 1 eV per atom.", "A label such as S1 counts that element's sites, in the structure's order.", "The formation energy is relative to bcc Cs, double hcp La, tetragonal Pa and orthorhombic S₈.", "Our list of phases has no other structure of this formula, so none was compared.", "Few compounds of Pa have been made, so a missing competing phase is likelier than usual.", "A partly filled 5f shell has several states in r²SCAN, and a calculation can end in one that is up to 0.1 eV per atom above the lowest, with another gap and another ranking of the magnetic orders.", "The moments on protactinium are the spins alone, without the orbital moment, which opposes the spin and is usually as large or larger. The real moments on protactinium, and their order, may be quite different, or they may vanish.", "Protactinium has no stable isotope, so this crystal is radioactive.", "With spin–orbit coupling a gap in r²SCAN+rVV10 is usually too narrow, so it needn't be nearer the real one than the gap without.", "r²SCAN+rVV10 can choose the wrong magnetic order, or give one to a crystal that really has none."], "caution": "Some of these results are doubtful; see the notes after them.", "structure": {"cell": {"a": 7.332, "b": 12.612, "c": 8.496, "beta": 106.94}, "sites": [["Cs", "4g", 0, 0.1702, 0], ["La", "4h", 0, 0.3343, 0.5], ["Pa", "2c", 0, 0, 0.5], ["S", "4i", 0.2532, 0, 0.3178], ["S", "8j", 0.2196, 0.16, 0.6816]], "relaxed_in": "r²SCAN+rVV10", "before_relaxation": {"source": "a calculated one from the Alexandria database", "space_group": "C2/m", "cell": {"a": 7.37, "b": 12.66, "c": 8.589, "beta": 106.76}, "sites": [["Cs", "4g", 0, 0.1694, 0], ["La", "4h", 0, 0.3342, 0.5], ["Pa", "2c", 0, 0, 0.5], ["S", "4i", 0.2525, 0, 0.321], ["S", "8j", 0.2174, 0.1595, 0.6783]]}}, "values": {"formation_energy_eV_per_atom": -2.111, "energy_above_hull_meV_per_atom": 32, "cohesive_energy_eV_per_atom": 5.32, "band_gap_eV": 0.71, "gap_is_direct": false, "least_direct_gap_eV": 0.75, "density_g_per_cm3": 4.27, "volume_Å3_per_atom": 34.16, "magnetic_order": "ferromagnetic", "kind_of_order_is_decided_in_this_method": false, "net_moment_μB_per_formula_unit": 1.0, "formation_energy_with_spin_orbit_eV_per_atom": -2.111, "band_gap_with_spin_orbit_eV": 0.59, "dimensions_of_bonding": 3, "is_polar": false, "nearest_neighbours_Å": {"Pa–S": 2.74, "La–S": 2.89, "Cs–S": 3.52}, "neighbours": {"Cs": "6 S (2 at 3.52, 2 at 3.53 and 2 at 3.59 Å)", "La": "6 S (2 at 2.89, 2 at 2.90 and 2 at 2.91 Å) [LaS₆ octahedron, angles 81 to 97°]", "Pa": "6 S (2 at 2.74 and 4 at 2.76 Å) [PaS₆ octahedron, angles 86 to 94°]", "S1": "1 Pa at 2.74 Å, 2 La at 2.90 Å and 2 Cs at 3.52 Å", "S2": "1 Pa at 2.76 Å, 2 La at 2.89 and 2.91 Å and 2 Cs at 3.53 and 3.59 Å"}, "lowest_mixture_of_other_formulas": [{"formula": "CsLaS2", "space_group": "R-3m", "share_of_atoms": 0.485, "formation_energy_eV_per_atom": -2.194, "structure_is_from": "the Materials Project"}, {"formula": "Cs2Pa2S5", "space_group": "Cmce", "share_of_atoms": 0.273, "formation_energy_eV_per_atom": -1.855, "structure_is_from": "OQMD"}, {"formula": "La2PaS5", "space_group": "Pnma", "share_of_atoms": 0.242, "formation_energy_eV_per_atom": -2.365, "structure_is_by_analogy": true}], "energy_above_that_mixture_meV_per_atom": 32}, "repeats": [{"of": "relaxation and ground state", "report": ["VASP relaxed Cs₂La₂PaS₆ again in r²SCAN+rVV10, from our DFT code's structure but with its own starting spins, with VASP's own PAW files and energies of the elements. Our DFT code's values are in brackets.", "It has space group C2/m, with a = 7.334 Å (7.332 Å), b = 12.618 Å (12.612 Å), c = 8.497 Å (8.496 Å), β = 106.95° (106.94°), and no atom shifted by more than 0.003 Å within the cell.", "Formation energy: −2.121 eV per atom (−2.111).", "Volume: 34.19 Å³ per atom (34.16).", "Gap: 0.78 eV (0.71).", "Net moment: 1.00 μB per formula unit (1.00).", "Largest site moment: 0.91 μB (0.90).", "Magnetism: undecided, since the lowest states are too close to rank with confidence. One has opposed spins and no net moment, and the results here are for another, which is ferromagnetic, with a net moment of 1.00 μB per formula unit (μ₀M = 0.031 T). The moments within atomic spheres, whose radii are about 0.4 of each atom's shortest bond and so grow with it, are Pa 0.91 μB.", "This is the lowest state found from seven collinear starts. On the structure relaxed from parallel spins, rougher runs with fewer k-points give the states these energies in meV per Pa, by the share of Pa–Pa pairs that are opposed: parallel, 0; none at 7.30 Å and all at 8.50 Å, +0.1; half at 7.30 Å and all at 8.50 Å, +1.9; half at 7.30 Å and none at 8.50 Å, +2.0; all at 7.30 Å and all at 8.50 Å, +2.2. With the full k-points, and relaxed only where that promised a gain, the best other state lies 0.1 meV per Pa higher. In the rougher runs, an opposed order at +1.9 meV per Pa has a gap in r²SCAN+rVV10 that is 0.05 eV wider than parallel spins'. The list leaves out further states, from +2.2 up."], "run_times": {"this_calculation": ["The learned potential PET-OMat, finite-difference Hessian to precondition DFT's relaxation (11 atoms): 9 s on 4 vCPUs (Intel Xeon)."]}}], "notes_on_the_results": {"notes": ["Through its 6 S, La shares edges with 3 La and 3 Pa. Through its 6 S, Pa shares edges with 6 La. That count leaves out Cs.", "The magnetic order is undecided, since the lowest states are too close to rank with confidence.", "The band gap is indirect, from Γ to the zone-boundary point k = (0, 1, 0). Both edges of the gap belong to the majority spin. The least direct gap within one spin lies at the zone-boundary point k = (0, 1, 0). r²SCAN puts the filled 5f levels of protactinium too high and the empty ones too low, so the real gap may be much wider than r²SCAN's. Here k is in the reciprocal axes of the conventional cell.", "Spin–orbit coupling changes the gap by at most a third, and on average narrows the direct gaps by under a third of the least one, so the bands are taken not to be inverted by it."]}, "run_times": {"relaxation_and_ground_state": ["The learned potential PET-MAD, first guess at the structure, which DFT may not use (11 atoms): 11 s on 4 vCPUs (Intel Xeon).", "Our DFT code, r²SCAN+rVV10 single point, 7 runs (11 atoms): from 18 s (32 k-points, light settings) to 39 s (24 k-points, spin-polarised) on 4 vCPUs (Intel Xeon), summing to 3.4 min.", "Our DFT code, r²SCAN+rVV10 single point, 8 runs (spin-polarised): from 7 s (22 atoms, 16 k-points, light settings) to 16 s (22 atoms, 50 k-points) on 16 vCPUs (AMD EPYC), summing to 81 s.", "Our DFT code, r²SCAN+rVV10 relaxation (11 atoms, 48 k-points, spin-polarised, 5 steps): 14 s on 16 vCPUs (AMD EPYC).", "Our DFT code, r²SCAN+rVV10 single point with band energies, 3 runs (11 atoms, spin-polarised): from 10 s (100 k-points, bands at 10 k-points) to 17 s (100 k-points, bands at 136 k-points) on 16 vCPUs (AMD EPYC), summing to 37 s.", "Our DFT code, r²SCAN+rVV10+SOC single point with band energies, 2 runs (11 atoms, 32 k-points): 17 s (bands at 14 k-points) and 20 s (with a search for the band edges over many further k-points) on 16 vCPUs (AMD EPYC).", "Together these used 59 vCPU-minutes."]}}